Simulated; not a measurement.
{"formula": "Zr4As3P", "space_group": "R-3m", "property": "optical response and colour of a metal", "method": {"name": "r²SCAN", "program": "dft", "known_error": "In our tests on 21 metals, its reflectance near 633 nm missed the measured one by 4 percentage points in the median, but by 19 to 28 in copper, TiN and AuAl₂, and in an earlier test by 38 in VN."}, "notes": ["The spectrum is that of independent particles, without local fields or spin–orbit coupling. The free electrons' damping isn't calculated, but taken as 0.1 eV. The transitions between bands are smeared by 0.1 eV, and their lifetimes, which would smooth peaks and dips, are left out.", "A reflectance is a flat surface's at normal incidence, and the colour is that of its mirror reflection in daylight. They and ε are means over polarisations. The film is free-standing and has that mean ε, and the sunlight is AM1.5G. The sphere is far smaller than the wavelength, and a value for a range is a mean over photon energy.", "The lowest plasmon is taken as the first energy at which ε₁ rises through zero with an ε₂ under 2, or under 5 if that zero is sharp. The strongest peak of energy loss can lie far higher. Over 8 eV ε₁ often grazes zero, so the plasmon can be many eV wide, and another zero could have counted. Its energy hasn't been tested against measurement."], "caution": "The crystal's structure or ground state is in some doubt; see the notes after the results.", "values": {"unscreened_plasma_energy_of_free_electrons_eV": 4.4, "least_unscreened_plasma_energy_over_polarisations_eV": 2.98, "polarisation_of_plasmon_and_onset": "across c", "lowest_plasmon_eV": 18.53, "interband_onset_eV": null, "reflectance_percent": {"450 nm": 42, "550 nm": 40, "633 nm": 40, "650 nm": 41}, "permittivity_at_633_nm": {"ε1": 1.8, "ε2": 11}, "interband_ε2": {"0.5 eV": 54, "0.75 eV": 29, "1 eV": 41, "1.25 eV": 19, "1.5 eV": 12, "2 eV": 11, "3 eV": 12, "5 eV": 11}, "colour_CIELAB": {"L*": 70, "a*": 0, "b*": -1, "C*": 1}, "sunlight_absorbed_by_an_opaque_piece_percent": 44, "daylight_through_a_10_nm_film_percent": 36, "width_of_hyperbolic_range_eV": 0.0, "absorption_of_a_small_sphere_in_water_um2_per_um3": {"400 to 700 nm": 17, "700 to 1350 nm": 8.4}, "mean_interband_ε2_from_800_to_2500_nm": 28}, "structure": {"cell": {"a": 3.822, "c": 37.719}, "sites": [["Zr", "6c", 0, 0, 0.1294], ["Zr", "6c", 0, 0, 0.3743], ["As", "3a", 0, 0, 0], ["As", "6c", 0, 0, 0.2488], ["P", "3b", 0, 0, 0.5]], "relaxed_in": "r²SCAN", "starting_structure": "a calculated one from the Alexandria database"}, "ground_state": {"method": "r²SCAN", "program": "dft", "energy_above_hull_meV_per_atom": 75, "magnetic_order": "none"}, "notes_on_the_results": {"notes": ["The free electrons' plasma energy is 4.40 eV (5.0 across c and 3.0 along c). The plasmon is given for light polarised across c, where the crystal conducts best. That polarisation's ε₁ first rises through zero at 1.85 eV, but with an ε₂ of 9.4 that is too damped to count as a plasmon. The lowest zero that is sharp, or has little loss, is the plasmon at 18.53 eV.", "Up to 8 eV, the mean ε₂ of the transitions between bands has a local peak of 12 at 2.6 eV. For light polarised across c, the ε₂ of the transitions between bands is already over 1 at 0.3 eV, the lowest energy that is looked at, so no onset is given. A clear window, in which it stays under 1 just above the plasmon, is looked for only where the plasmon lies under 5 eV.", "At 633 nm, depending on the polarisation, it reflects 39% across c and 43% along c, a contrast of 5 points by the unrounded values.", "Between 0.5 and 5 eV, a small sphere of it in water absorbs with its most prominent peak at 1.73 eV, where its cross-section for each volume is 18 μm² per μm³ and ε is −2.0 + 9.4i. By 5 eV that cross-section has risen further, to 43. The sphere's plasmon needs ε₁ near −3.5 and a small ε₂.", "From 0.62 eV to 0.98 eV, ε₁ is negative for one polarisation and positive for another, and that is the widest of several such stretches. But to count as hyperbolic it has to be larger in size than ε₂ in both, and no such range is 0.05 eV wide. Within that stretch it comes nearest at 0.80 eV, where ε is −36 + 30i across c and 27 + 42i along c.", "The remaining notes are on the crystal's structure and ground state.", "Another structure of this formula, one from OQMD in space group P-3m1, lies 74 meV per atom below the crystal."]}, "run_times": {"this_property": ["r²SCAN single point with independent-particle optics (8 atoms, 432 k-points, 119 bands, k·p interpolation between the k-points): 45 s on 4 vCPUs (AMD EPYC)."]}}